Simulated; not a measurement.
{"formula": "Ni3Pb2S2", "space_group": "R-3m", "property": "Bader charges", "method": {"name": "r²SCAN, with Bader's analysis of the density", "program": "our DFT code", "known_error": "In our tests on over 100 crystals, our DFT code's and VASP's mean charges of an element differed by 0.01 e in the median, and by about 0.3 e at most, in perchlorates, where our DFT code's match a calculation with all the electrons."}, "notes": ["A Bader charge is not an oxidation state: in a salt it's usually smaller, and in an alloy it also counts how the atoms share the space.", "Our own script averages the atoms' charges, and gives any maximum of the density on a bond between two like atoms of a non-metal or metalloid to those atoms.", "Electrons between the atoms, as in an electride, count as an atom's unless the density has a maximum there.", "The values leave out spin–orbit coupling."], "caution": "The crystal's structure or ground state is in some doubt; see the notes after the results.", "structure": {"cell": {"a": 5.635, "c": 13.581}, "sites": [["Ni", "9d", 0.5, 0, 0.5], ["Pb", "3a", 0, 0, 0], ["Pb", "3b", 0, 0, 0.5], ["S", "6c", 0, 0, 0.2721]], "relaxed_in": "r²SCAN", "starting_structure": "a measured one from the Crystallography Open Database"}, "values": {"mean_charges_e": {"Ni": 0.16, "Pb": 0.56, "S": -0.8}, "mean_basin_volumes_Å3": {"Ni": 12.3, "Pb": 22.9, "S": 20.8}}, "ground_state": {"method": "r²SCAN", "program": "our DFT code", "energy_above_hull_meV_per_atom": 4, "magnetic_order": "none"}, "notes_on_the_results": {"notes": ["The remaining notes are on the crystal's structure and ground state.", "Learned potentials relaxed some other structures of this formula and put them higher, and DFT didn't calculate them, so one may still be lower."]}, "run_times": {"this_property": ["Our DFT code, r²SCAN single point with Bader charges (7 atoms, 9×9×9 k-mesh): 22 s on 4 vCPUs (AMD EPYC)."]}}